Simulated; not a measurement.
{"formula": "C14H12CuN6O2S2", "space_group": "P-1", "property": "refractive index and optical absorption", "method": {"name": "r²SCAN+rVV10 by independent particles, moved to HSE06's gap, without excitons, local fields, phonons or spin–orbit coupling", "program": "dft", "known_error": "We have no test on magnets, and in our tests on 54 other crystals with direct gaps over 1.2 eV, it missed the refractive index measured below the gap by 3% on average."}, "notes": ["The onsets share the error of HSE06's gap. In our tests on nine magnetic oxides of copper, HSE06's gap was always wider than the measured one, by 1.4 eV on average.", "The remaining notes are on the crystal's structure and ground state.", "r²SCAN binds monovalent Cu in oxides too weakly against divalent Cu and the metal, by about 0.1 eV for each Cu atom in our test against measurement. So it makes Cu₂O unstable against CuO and Cu, though the real one is stable.", "Without a U, the gap in r²SCAN+rVV10 of a compound with moments on an open d shell can be several times too narrow.", "r²SCAN+rVV10 can choose the wrong magnetic order, or give one to a crystal that really has none."], "caution": "Some of these results are doubtful; see the notes after them.", "structure": {"cell": {"a": 6.513, "b": 7.092, "c": 9.564, "alpha": 98.11, "beta": 92.99, "gamma": 109.02}, "sites": [["Cu", "1a", 0, 0, 0], ["C", "2i", 0.0694, 0.1573, 0.7498], ["C", "2i", 0.1664, 0.9644, 0.2595], ["C", "2i", 0.1733, 0.2585, 0.6458], ["C", "2i", 0.1767, 0.7274, 0.727], ["C", "2i", 0.3927, 0.2548, 0.898], ["C", "2i", 0.3969, 0.3605, 0.6715], ["C", "2i", 0.4918, 0.641, 0.2014], ["O", "2i", 0.2336, 0.0534, 0.1573], ["N", "2i", 0.1786, 0.1571, 0.8731], ["N", "2i", 0.2319, 0.7774, 0.6185], ["N", "2i", 0.2988, 0.9793, 0.3726], ["H", "2i", 0.0821, 0.2598, 0.5479], ["H", "2i", 0.2516, 0.9009, 0.4542], ["H", "2i", 0.3174, 0.562, 0.1782], ["H", "2i", 0.4601, 0.0638, 0.3732], ["H", "2i", 0.4846, 0.4411, 0.5929], ["H", "2i", 0.4719, 0.2474, 0.9986], ["S", "2i", 0.102, 0.6592, 0.8771]], "relaxed_in": "r²SCAN+rVV10", "starting_structure": "a measured one from the Crystallography Open Database"}, "values": {"refractive_index_at_long_wavelengths": 1.77, "electronic_permittivity": 3.18, "refractive_index_at_589_nm": 1.82, "refractive_index_at_589_nm_by_polarisation": {"at 24° from b": 1.56, "at 32° from a": 1.83, "at 23° from c": 2.05}, "birefringence_at_long_wavelengths": 0.455, "birefringence_at_589_nm": 0.483, "abbe_number": 24, "onset_of_direct_absorption_at_1_per_μm_eV": 3.61, "onset_above_band_gap_eV": 0.72, "onset_of_direct_absorption_at_10_per_μm_eV": 3.78, "direct_absorption_at_589_nm_per_μm": 0, "efficiency_of_an_ideal_solar_cell_0.5_μm_thick_by_direct_absorption_percent": 1.1}, "ground_state": {"method": "r²SCAN+rVV10", "program": "dft", "energy_above_hull_meV_per_atom": 207, "magnetic_order": "ferromagnetic", "kind_of_order_is_decided_in_this_method": false}, "notes_on_the_results": {"notes": ["Every transition is moved up by 1.72 eV, which makes the least direct gap 2.96 eV, as in HSE06. The band gap in HSE06 is 2.89 eV, and without a phonon or the flip of a spin nothing is absorbed between the two.", "The transition across r²SCAN+rVV10's least direct gap, at Γ, is forbidden or nearly so: its Kane energy 2|p|²/m is under 0.01 eV. The first transition at that point whose mean Kane energy is 1 eV or more lies 2.89 eV higher.", "Direct absorption that is under 1 per μm, but can still matter in a thick piece, begins at the least direct gap of 2.96 eV.", "Some polarisation reaches 1 per μm at 3.49 eV, and each has done so by 3.61 eV. But they don't all reach it at once until 3.77 eV.", "Up to 10 eV, the mean ε₂, smoothed by 0.1 eV, has 5 peaks, of which the lowest in energy and the most prominent are 0.63 at 3.8 eV, 0.74 at 4.8 eV, 3.8 at 6.1 eV and 5.7 at 7.2 eV.", "The mean indices, the absorption, its onsets and the efficiency are from n and k averaged over the three principal polarisations, whose permittivities are the eigenvalues of the complex tensor. The electronic permittivity is the mean of those eigenvalues in the static limit, and so needn't be the mean index squared.", "Sunlight (AM1.5G) offers 2.5 mA/cm² above the band gap of 2.89 eV, of which a film 500 nm thick on a mirror, with no reflection at its front, absorbs 0.5 by direct transitions. With only the radiative loss of a perfect absorber with that gap, a film's efficiency would be 1.1%. That is as uncertain as the absorption near the edge.", "The shift exceeds the gap that it corrects, so the strength of the absorption near the edge is uncertain. Where that absorption is strong, the index is uncertain too, even at long wavelengths. In a magnet one shift for all transitions is crude, and those within an ion's own shell, which colour many such crystals, are missing. Local fields, which are strong in a molecule or a molecular ion, would lower the index most along its bonds, and can halve the birefringence, though they hardly changed a carbonate's.", "The remaining notes are on the crystal's structure and ground state.", "Its volume ends 6% smaller than in the measured structure from which it began. The calculation leaves out thermal and zero-point expansion.", "The magnetic order is undecided, since the lowest states are too close to rank with confidence."]}, "run_times": {"this_property": ["HSE06 single point with band energies (37 atoms, 24 k-points, bands at 6 k-points, spin-polarised): 60 s on 16 vCPUs (AMD EPYC).", "r²SCAN+rVV10 single point with independent-particle optics (37 atoms, 120 k-points, 167 bands, k·p interpolation between the k-points, spin-polarised): 93 s on 16 vCPUs (AMD EPYC).", "r²SCAN+rVV10 single point with independent-particle optics (37 atoms, 120 k-points, 1 k-point for the optics, 46 empty bands, spin-polarised): 92 s on 16 vCPUs (AMD EPYC).", "Together these used 65 vCPU-minutes."]}}